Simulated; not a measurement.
{"formula": "NbNi2TeSe2", "space_group": "P2_1/m", "property": "one free layer's structure and bands, and the energy to peel it off the crystal", "method": {"name": "r²SCAN+rVV10", "program": "dft", "known_error": "In our tests its exfoliation energies lay within the wide scatter of measurements for three crystals and 35% under the one measurement for a fourth, and of gapless layers only graphene has been compared, whose work function it put 0.3 eV too low."}, "notes": ["The layer's values leave out spin–orbit coupling.", "The shortest contact between the crystal's layers is Te–Te.", "The layer was relaxed with about 14 Å of vacuum between its images, keeping its symmetry, and wasn't tested for distortions or unstable vibrations. Its cell is converged to about 0.3% by its stress, with any steps made between relaxations in fixed cells.", "The space group and the ground state are the bulk crystal's, as are the sizes of the errors in the later notes, though their warnings about the method hold for the layer too."], "caution": "Some of these results are doubtful; see the notes after them.", "values": {"exfoliation_energy_meV_per_Å2": 20.1, "exfoliation_energy_meV_per_atom": 64, "exfoliation_energy_from_a_better_stacking_meV_per_Å2": 22.6, "layer_band_gap_eV": 0.0, "layer_states_at_fermi_level_per_eV_per_atom": 0.45, "layer_work_function_eV": 4.99, "layer_magnetic_order": "none", "layer_thickness_between_outermost_nuclei_Å": 3.94, "layer_strain_when_freed_percent": {"least": -0.6, "greatest": 0.2}, "layer_spacing_in_the_crystal_Å": 6.63, "shortest_contact_between_layers_Å": 3.67}, "structure": {"free_layer": {"layer_group_in_its_standard_setting": "p2_1/m11", "cell": {"a": 3.662, "b": 10.353, "gamma": 90.0}, "columns": ["element", "x", "y", "height_Å"], "atoms": [["Ni", 0.75, 0.9651, -0.721], ["Ni", 0.25, 0.4131, -0.036], ["Ni", 0.75, 0.5869, 0.036], ["Ni", 0.25, 0.0349, 0.721], ["Nb", 0.75, 0.2102, -0.1], ["Nb", 0.25, 0.7898, 0.1], ["Te", 0.25, 0.0793, -1.968], ["Te", 0.75, 0.9207, 1.968], ["Se", 0.75, 0.7506, -1.665], ["Se", 0.75, 0.4104, -1.5], ["Se", 0.25, 0.5896, 1.5], ["Se", 0.25, 0.2494, 1.665]], "relaxed_in": "r²SCAN+rVV10"}, "bulk_crystal": {"cell": {"a": 7.343, "b": 3.685, "c": 9.777, "beta": 107.32}, "sites": [["Ni", "2e", 0.0419, 0.25, 0.4303], ["Ni", "2e", 0.5867, 0.25, 0.0882], ["Nb", "2e", 0.2144, 0.25, 0.7093], ["Te", "2e", 0.7183, 0.25, 0.5052], ["Se", "2e", 0.5631, 0.25, 0.841], ["Se", "2e", 0.9308, 0.25, 0.171]], "relaxed_in": "r²SCAN+rVV10", "starting_structure": "a calculated one from the Open Quantum Materials Database"}}, "ground_state": {"method": "r²SCAN+rVV10", "program": "dft", "energy_above_hull_meV_per_atom": 25, "magnetic_order": "none"}, "notes_on_the_results": {"notes": ["By an estimate from runs of rigid layers, the crystal would gain 2.5 meV/Å² by sliding its layers to another stacking."]}, "run_times": {"this_property": ["r²SCAN+rVV10 single point, 13 runs (12 atoms): from 13 s (90 k-points, cell with vacuum) to 77 s (900 k-points) on 16 vCPUs, summing to 9.1 min.", "r²SCAN+rVV10 relaxation in a fixed cell, 4 runs (12 atoms, 90 k-points, cell with vacuum): from 22 s (6 steps) to 30 s (5 steps) on 16 vCPUs, summing to 1.7 min.", "r²SCAN+rVV10 single point with band energies (12 atoms, 90 k-points, bands at 132 k-points, cell with vacuum): 27 s on 16 vCPUs (AMD EPYC).", "Together these used 3.0 vCPU-hours."]}}